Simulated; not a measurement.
{"formula": "SrNi2P4", "space_group": "Fddd", "property": "electron–phonon coupling and superconductivity", "method": {"name": "Harmonic phonons and their coupling to the electrons by linear response in r²SCAN, without spin–orbit coupling, and then the isotropic Eliashberg equations, with an assumed μ* of 0.13, the conventional value (arXiv:cond-mat/9604124), which we take at the phonons' root mean square energy", "program": "dft", "known_error": "In our tests on 39 superconductors it gave 0.3 to 5.5 times the measured transition temperature, and typically 1.3 times, on 20 its λ was typically 1.5 times the value inferred from experiment, and a few metals that hardly superconduct, or don't, got transitions of up to 12 K."}, "notes": ["The mesh of phonons stands for a supercell 12 Å wide. The electrons' smearing of 0.4 eV, with which the phonons were calculated, can hide a weak charge-density wave. For the sums over the Fermi surface, the phonons and their coupling were interpolated onto a much denser mesh.", "A transition temperature of zero means that none was found down to 0.1 K."], "caution": "Some of these results are doubtful; see the notes after them.", "structure": {"origin_choice": 2, "cell": {"a": 5.188, "b": 9.526, "c": 18.895}, "sites": [["Sr", "8a", 0.125, 0.125, 0.125], ["Ni", "16g", 0.125, 0.125, 0.505], ["P", "32h", 0.0646, 0.3176, 0.5681]], "relaxed_in": "r²SCAN", "starting_structure": "a calculated one from the Materials Project"}, "values": {"electron_phonon_coupling_lambda": 0.31, "lambda_by_the_element_that_moves": {"Sr": 0.07, "Ni": 0.1, "P": 0.14}, "three_lowest_branches_share_of_lambda_percent": 16, "most_strongly_coupled_share_of_the_zone_that_gives_half_of_lambda_percent": 42, "superconducting_temperature_K": 0.0, "superconducting_temperature_at_other_mu_star_K": {"0.10": 0.11, "0.16": 0}, "superconducting_temperature_anisotropic_K": 0.0, "sommerfeld_coefficient_with_phonon_enhancement_mJ_per_K2_per_mol_of_formula_units": 7.2, "states_of_both_spins_at_fermi_level_per_eV_per_atom": 0.34, "plasma_energy_eV": 2.9, "root_mean_square_fermi_speed_1e6_m_per_s": 0.4, "coupling_weighted_logarithmic_mean_phonon_energy_meV": 20, "coupling_weighted_root_mean_square_phonon_energy_meV": 28, "lambda_times_mean_square_phonon_energy_meV2": 240, "phonon_energy_below_which_half_of_lambda_lies_meV": 19, "highest_phonon_energy_meV": 55}, "ground_state": {"method": "r²SCAN", "program": "dft", "energy_above_hull_meV_per_atom": 0, "magnetic_order": "none"}, "notes_on_the_results": {"notes": ["With an eighth of the points on the mesh for the Fermi surface, λ comes out within 1%. The full mesh's density of states is within 3% of the converged one. The phonons' own mesh wasn't refined. The phonons were calculated directly at none of the wavevectors that would double the primitive cell, so an instability there could be missed."]}, "run_times": {"this_property": ["r²SCAN single point (14 atoms, 48 k-points): 10 s on 4 vCPUs (AMD EPYC).", "r²SCAN single point (14 atoms, 384 k-points): 10 s on 16 vCPUs (AMD EPYC).", "r²SCAN relaxation (14 atoms, 160 k-points, 3 steps): 10 s on 16 vCPUs (AMD EPYC).", "r²SCAN DFPT electron–phonon coupling with its ground state, Boltzmann resistivity and Eliashberg equations (14 atoms, 243 k-points, 9-point q-mesh, 4,608-point fine k- and q-mesh): 1.9 h on 60 vCPUs (Intel Xeon).", "Together these used 116 vCPU-hours."]}}